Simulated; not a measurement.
{"formula": "LaCu5", "space_group": "P6/mmm", "property": "surface energy and work function", "of": {"face": "(1 0 -1 1)", "termination": "half a plane of Cu, with Cu at 0.50 Å and LaCu2 at 1.50 Å beneath it as cut"}, "method": {"name": "r²SCAN on a slab", "program": "dft", "known_error": "In our r²SCAN tests, work functions were 0.2 eV too low on average and up to 0.7 (37 faces of 16 crystals), and five elements' mean surface energies within 21% of measurement; compounds' are untested."}, "notes": ["The surface stress is rough: in our test on one face of a metal, it went from 0.8 to 1.9 N/m with the mesh and the thickness.", "The cut leaves half of one plane on each side, and a face that ends in a whole plane can have very different values.", "The cut breaks 32.2 Cu–Cu (2.51 to 2.98 Å) and 25.7 La–Cu (2.98 to 3.28 Å) bonds per nm², for the two new faces together.", "The slab is bare and stoichiometric. A learned potential (PET-OMat) chose its cut and starting positions, from which r²SCAN relaxed it. A reconstruction may have been missed, and no other thickness was tried."], "caution": "The crystal's structure or ground state is in some doubt; see the notes after the results.", "structure": {"cell": {"a": 5.156, "c": 4.052}, "sites": [["La", "1a", 0, 0, 0], ["Cu", "2c", "1/3", "2/3", 0], ["Cu", "3g", 0.5, 0, 0.5]], "relaxed_in": "r²SCAN", "starting_structure": "a calculated one from the Materials Project", "slab": {"atoms": 60, "thickness_A": 15.0, "surface_cell": {"a": 6.56, "b": 9.81, "gamma": 75.2}}}, "values": {"surface_energy_J_per_m2": 1.37, "work_function_eV": 3.84, "tensile_surface_stress_averaged_over_directions_N_per_m": 1.4, "outer_atoms_move_out_from_slab_middle_A": {"Cu": -0.23}}, "ground_state": {"method": "r²SCAN", "program": "dft", "energy_above_hull_meV_per_atom": 0, "magnetic_order": "none"}, "notes_on_the_results": {"notes": ["Another cut of this face gives 1.37 J/m², as the mean of its two sides.", "The remaining notes are on the crystal's structure and ground state.", "Learned potentials relaxed some other structures of this formula and put them higher, and DFT didn't calculate them, so one may still be lower."]}, "run_times": {"this_property": ["The learned potential PET-OMat, first guess at the structure, which DFT may not use (6 atoms): 8 s on 4 vCPUs (AMD EPYC).", "The learned potential PET-OMat, screening and relaxations of candidate slabs, 3 runs (at most 112 atoms): from 50 s (1 face) to 3.0 min (12 faces) on 16 vCPUs, summing to 4.7 min.", "r²SCAN relaxation in a fixed cell, 5 runs (cell with vacuum, 4 steps): from 19 s (24 atoms, 49 k-points) to 3.8 min (60 atoms, 24 k-points) on 16 vCPUs (AMD EPYC), summing to 8.0 min.", "r²SCAN single point, 6 runs: from 24 s (24 atoms, 121 k-points, cell with vacuum) to 5.9 min (60 atoms, 54 k-points, cell with vacuum) on 16 vCPUs (AMD EPYC), summing to 13 min.", "r²SCAN single point, 3 runs (6 atoms): from 16 s (1,936 k-points) to 56 s (2,310 k-points) on 4 vCPUs (AMD EPYC), summing to 1.8 min.", "Together these used 6.9 vCPU-hours.", "These runs were for 5 cuts of its faces together."]}}